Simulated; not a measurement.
{"formula": "Rb4MgF6", "space_group": "R-3c", "property": "phonon spectrum", "method": {"name": "harmonic phonons by finite displacements in r²SCAN", "program": "The DFT code for the forces and phonopy 4.13 for the interpolation, with our own scripts for the force constants and sums", "known_error": "In our tests of r²SCAN on insulators without moments, the highest optical frequency at Γ, without any longitudinal shift, was typically 1.3% from the measured one (91 crystals) and the entropy at 298 K 1.2% (62), with nine in ten within about 6 and 4%, but one soft polar mode was 30% too low."}, "notes": ["The force constants are from frozen waves at 4 distinct wavevectors, on a superlattice that is at least 14 Å across.", "The LO–TO splitting is from Born charges and ε∞ found by perturbation theory with r²SCAN.", "The optical frequencies at Γ are without the shift of the longitudinal modes.", "The sums over the modes are given whether or not the crystal survives to each temperature, and leave out anharmonicity and thermal expansion.", "An instability between the calculated wavevectors could be missed, as could a weak one to a uniform strain.", "The Debye temperature is that of a Debye spectrum with the same mean frequency, and can lie far from the usual one, which rests on the sound waves.", "The dispersion's lines are in the reciprocal axes of the conventional cell, and run from Γ up to the wave that doubles the primitive cell. A point with * is interpolated, which is least sure for the lowest branches, and can make a real mode imaginary. At ζ = 0 the longitudinal modes have their shift for that direction.", "Wavevectors q are in the reciprocal axes of the conventional cell.", "The remaining notes are on the crystal's structure and ground state.", "The gap of a halide in r²SCAN is typically 25 to 35% too narrow, by our tests."], "structure": {"cell": {"a": 10.404, "c": 13.243}, "sites": [["Rb", "6a", 0, 0, 0.25], ["Rb", "18e", 0.3623, 0, 0.25], ["Mg", "6b", 0, 0, 0], ["F", "36f", 0.0187, 0.1674, 0.4114]], "relaxed_in": "r²SCAN", "starting_structure": "a calculated one from the Alexandria database"}, "values": {"has_imaginary_modes": false, "highest_frequency_cm-1": 446, "optical_frequencies_at_gamma_cm-1": [40, 40, 64, 64, 66, 69, 71, 71, 77, 77, 80, 88, 91, 91, 98, 102, 102, 105, 105, 108, 134, 135, 135, 143, 143, 143, 146, 154, 172, 172, 175, 179, 179, 188, 188, 215, 215, 221, 221, 238, 238, 240, 240, 256, 256, 264, 273, 273, 275, 275, 282, 289, 296, 296, 318, 355, 357, 376, 376, 386, 395, 395, 401], "highest_longitudinal_frequency_at_gamma_cm-1": 446, "frequencies_at_zone_boundary_cm-1": {"q = (0, 1/2, 1)": [35, 47, 51, 54, 54, 57, 59, 60, 66, 67, 70, 75, 79, 80, 87, 88, 88, 91, 94, 97, 101, 105, 116, 137, 138, 138, 140, 142, 142, 160, 169, 172, 174, 176, 181, 184, 186, 188, 215, 217, 219, 223, 230, 233, 239, 241, 246, 252, 267, 273, 282, 282, 284, 291, 291, 291, 295, 306, 357, 360, 377, 382, 385, 393, 427, 432], "q = (1/2, 0, 1/2)": [36, 36, 43, 43, 61, 61, 69, 69, 69, 69, 72, 72, 80, 80, 86, 86, 91, 91, 98, 98, 104, 104, 110, 110, 134, 134, 140, 140, 157, 157, 174, 174, 176, 176, 183, 183, 191, 191, 217, 217, 219, 219, 241, 241, 246, 246, 254, 254, 257, 257, 273, 273, 287, 287, 294, 294, 306, 306, 357, 357, 383, 383, 390, 390, 424, 424], "q = (0, 0, 3/2)": [51, 51, 51, 51, 64, 64, 64, 64, 66, 66, 72, 72, 76, 76, 76, 76, 98, 98, 99, 99, 99, 99, 124, 124, 141, 141, 143, 143, 143, 143, 175, 175, 175, 175, 184, 184, 186, 186, 218, 218, 218, 218, 233, 233, 233, 233, 260, 260, 260, 260, 277, 277, 285, 285, 285, 285, 303, 303, 359, 359, 400, 400, 400, 400, 409, 409]}, "dispersion_cm-1": {"(ζ, 0, 0)": {"ζ = 0": [0, 0, 0, 40, 40, 64, 65, 66, 69, 71, 71, 77, 80, 80, 88, 91, 94, 98, 102, 102, 105, 105, 108, 134, 135, 136, 143, 143, 146, 154, 172, 172, 175, 179, 179, 188, 188, 194, 215, 216, 221, 222, 238, 238, 240, 240, 256, 256, 264, 273, 275, 275, 277, 282, 289, 296, 299, 318, 355, 357, 376, 386, 394, 395, 401, 437], "ζ = 3/4*": [41, 45, 50, 50, 58, 59, 63, 64, 66, 67, 72, 73, 73, 78, 83, 88, 92, 93, 97, 101, 102, 102, 112, 135, 137, 138, 139, 142, 146, 158, 170, 171, 175, 179, 180, 183, 186, 188, 216, 217, 218, 221, 233, 237, 238, 240, 254, 255, 261, 267, 273, 282, 283, 288, 292, 293, 295, 308, 357, 360, 381, 391, 392, 393, 420, 427], "ζ = 3/2": [35, 47, 51, 54, 54, 57, 59, 60, 66, 67, 70, 75, 79, 80, 87, 88, 88, 91, 94, 97, 101, 105, 116, 137, 138, 138, 140, 142, 142, 160, 169, 172, 174, 176, 181, 184, 186, 188, 215, 217, 219, 223, 230, 233, 239, 241, 246, 252, 267, 273, 282, 282, 284, 291, 291, 291, 295, 306, 357, 360, 377, 382, 385, 393, 427, 432]}, "(ζ, ζ, 0)": {"ζ = 0": [0, 0, 0, 40, 40, 64, 65, 66, 69, 71, 71, 77, 80, 80, 88, 91, 94, 98, 102, 102, 105, 105, 108, 134, 135, 136, 143, 143, 146, 154, 172, 172, 175, 179, 179, 188, 188, 194, 215, 216, 221, 222, 238, 238, 240, 240, 256, 256, 264, 273, 275, 275, 277, 282, 289, 296, 299, 318, 355, 357, 376, 386, 394, 395, 401, 437], "ζ = 1/3*": [34, 39, 42, 48, 59, 60, 61, 65, 67, 69, 72, 75, 79, 81, 84, 87, 91, 91, 96, 96, 102, 106, 107, 135, 137, 138, 139, 141, 150, 166, 170, 173, 174, 176, 181, 184, 184, 188, 216, 216, 220, 221, 233, 239, 242, 243, 249, 250, 262, 270, 274, 281, 285, 288, 289, 294, 296, 312, 356, 359, 379, 385, 388, 391, 423, 430], "ζ = 1/2": [35, 47, 51, 54, 54, 57, 59, 60, 66, 67, 70, 75, 79, 80, 87, 88, 88, 91, 94, 97, 101, 105, 116, 137, 138, 138, 140, 142, 142, 160, 169, 172, 174, 176, 181, 184, 186, 188, 215, 217, 219, 223, 230, 233, 239, 241, 246, 252, 267, 273, 282, 282, 284, 291, 291, 291, 295, 306, 357, 360, 377, 382, 385, 393, 427, 432]}, "(0, 0, ζ)": {"ζ = 0": [0, 0, 0, 40, 40, 64, 64, 66, 69, 71, 71, 77, 77, 86, 88, 91, 91, 102, 102, 104, 105, 105, 108, 134, 135, 135, 143, 143, 143, 146, 154, 172, 172, 175, 179, 179, 188, 215, 215, 221, 221, 230, 238, 238, 240, 240, 256, 256, 264, 273, 273, 275, 275, 289, 296, 296, 298, 318, 355, 357, 376, 376, 395, 395, 401, 446], "ζ = 3/4*": [36, 36, 50, 50, 62, 62, 63, 66, 67, 67, 69, 69, 70, 75, 91, 94, 94, 96, 96, 97, 102, 102, 117, 125, 136, 140, 140, 140, 143, 143, 171, 171, 178, 180, 180, 185, 190, 194, 216, 216, 220, 220, 236, 236, 237, 237, 259, 259, 263, 263, 276, 276, 281, 285, 296, 296, 301, 304, 356, 359, 382, 382, 393, 404, 404, 438], "ζ = 3/2": [51, 51, 51, 51, 64, 64, 64, 64, 66, 66, 72, 72, 76, 76, 76, 76, 98, 98, 99, 99, 99, 99, 124, 124, 141, 141, 143, 143, 143, 143, 175, 175, 175, 175, 184, 184, 186, 186, 218, 218, 218, 218, 233, 233, 233, 233, 260, 260, 260, 260, 277, 277, 285, 285, 285, 285, 303, 303, 359, 359, 400, 400, 400, 400, 409, 409]}}, "density_of_states": {"bin_width_cm-1": 25, "percent_of_modes": [0, 5, 12, 12, 5, 8, 5, 8, 6, 7, 6, 9, 2, 0, 3, 6, 2, 1]}, "mean_frequency_cm-1": 188, "mean_frequency_by_element_cm-1": {"Rb": 88, "Mg": 335, "F": 231}, "debye_temperature_of_the_mean_frequency_K": 362, "widest_gap_cm-1": 37, "branch_groups": [{"branches": 58, "range_cm-1": [0, 318], "kinetic_energy_percent": {"F": 56, "Rb": 41}}, {"branches": 2, "range_cm-1": [355, 360], "kinetic_energy_percent": {"F": 99}}, {"branches": 6, "range_cm-1": [376, 446], "kinetic_energy_percent": {"Mg": 73, "F": 26}}], "zero_point_energy_meV_per_atom": 35.0, "vibrational_free_energy_meV_per_atom": {"50 K": 34, "100 K": 30, "200 K": 11, "298 K": -19, "600 K": -152, "1000 K": -387}, "vibrational_entropy_J_per_K_mol_atoms": {"50 K": 4.4, "100 K": 12.0, "200 K": 24.5, "298 K": 33.2, "600 K": 49.9, "1000 K": 62.4}, "isochoric_heat_capacity_J_per_K_mol_atoms": {"50 K": 7.5, "100 K": 14.6, "200 K": 20.9, "298 K": 22.9, "600 K": 24.4, "1000 K": 24.7}, "isochoric_specific_heat_at_298_K_J_per_g_K": 0.524, "mean_on_site_force_constant_N_per_m": {"Rb": 48, "Mg": 179, "F": 66}, "rms_displacement_along_one_axis_at_298_K_Å": {"Rb": 0.138, "Mg": 0.102, "F": 0.127}, "rms_displacement_along_one_axis_at_0_K_Å": {"Rb": 0.052, "Mg": 0.053, "F": 0.068}, "rms_displacement_by_axis_at_298_K_Å": {"Rb": {"c": 0.134, "perpendicular to c": 0.14}, "Mg": {"c": 0.096, "perpendicular to c": 0.105}, "F": {"c": 0.123, "perpendicular to c": 0.129}}}, "ground_state": {"method": "r²SCAN", "program": "dft", "energy_above_hull_meV_per_atom": 27, "magnetic_order": "none"}, "notes_on_the_results": {"notes": ["The zone's boundary is listed only where a wave doubles the cell. The softest mode there has 90% of its kinetic energy on Rb and 10% on F. Rb moves furthest."]}, "run_times": {"this_property": ["r²SCAN single point, 15 runs (22 atoms, 32 k-points): 15 to 35 s each on 4 vCPUs (Intel Xeon), summing to 7.2 min.", "r²SCAN single point, 42 runs (44 atoms, 16 k-points): 9 to 60 s each on 16 vCPUs, summing to 17 min.", "r²SCAN DFPT permittivity and Born charges with their ground state (22 atoms, 3×3×3 k-mesh, further k-points of its own for the field's response): 8 s on 16 vCPUs (AMD EPYC).", "phonopy, phonon spectrum and thermal properties from given force constants (22 atoms): 3 s on 4 vCPUs (AMD EPYC).", "phonopy, phonon density of states from given force constants (22 atoms): 3 s on 4 vCPUs (AMD EPYC).", "phonopy, phonon dispersion from given force constants (22 atoms): 2 s on 4 vCPUs (AMD EPYC).", "Together these used 4.9 vCPU-hours."]}}